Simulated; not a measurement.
{"formula": "Rb2ZrS3", "space_group": "Cmcm", "property": "electric field gradients and quadrupole couplings", "method": {"name": "r²SCAN+rVV10", "program": "dft", "known_error": "In our tests on 74 crystals, 83 quadrupole couplings of various elements lay typically 10% from the measured ones, and within 25% four times in five, though small ones can be far off."}, "notes": ["The gradients are for atoms at rest. Vzz is the tensor's principal value of largest size. A coupling is the size of eQVzz/h, for the isotope's tabulated quadrupole moment Q (Stone, IAEA, INDC(NDS)-0833, 2021). A site's number counts its element's sites in the structure's order.", "The remaining notes are on the crystal's structure and ground state.", "The gap in r²SCAN+rVV10 is typically 20 to 30% too narrow, by our tests."], "values": {"sites": {"Rb": {"Vzz_1e21_V_per_m2": -3.37, "asymmetry": 0.74, "Vzz_axis": "along b", "isotope": "87Rb", "quadrupole_coupling_size_MHz": 10.9, "highest_NQR_line_MHz": 5.92}, "Zr": {"Vzz_1e21_V_per_m2": 3.71, "asymmetry": 0.64, "isotope": "91Zr", "quadrupole_coupling_size_MHz": 15.8, "highest_NQR_line_MHz": 4.44}, "S1": {"Vzz_1e21_V_per_m2": -2.28, "asymmetry": 0.23, "isotope": "33S", "quadrupole_coupling_size_MHz": 3.83, "highest_NQR_line_MHz": 1.93}, "S2": {"Vzz_1e21_V_per_m2": -0.55, "asymmetry": 0.04, "isotope": "33S", "quadrupole_coupling_size_MHz": 0.916, "highest_NQR_line_MHz": 0.458}}}, "structure": {"cell": {"a": 12.181, "b": 8.785, "c": 6.828}, "sites": [["Rb", "8g", 0.1573, 0.1635, 0.25], ["Zr", "4c", 0, 0.586, 0.25], ["S", "4c", 0, 0.8534, 0.25], ["S", "8e", 0.3595, 0, 0]], "relaxed_in": "r²SCAN+rVV10", "starting_structure": "a calculated one, made by putting other elements into a structure from the Materials Project or the Crystallography Open Database and relaxing it with the learned potential PET-OMat"}, "ground_state": {"method": "r²SCAN+rVV10", "program": "dft", "energy_above_hull_meV_per_atom": 0, "magnetic_order": "none"}, "run_times": {"this_property": ["r²SCAN+rVV10 single point with electric field gradients (12 atoms, 120 k-points): 36 s on 4 vCPUs (Intel Xeon)."]}}